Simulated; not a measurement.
{"formula": "Sc3Cu2Zn4", "space_group": "C2/m", "property": "Bader charges", "method": {"name": "r²SCAN, with Bader's analysis of the density", "program": "our DFT code", "known_error": "In our tests on over 100 crystals, our DFT code's and VASP's mean charges of an element differed by 0.01 e in the median, and by about 0.3 e at most, in perchlorates, where our DFT code's match a calculation with all the electrons."}, "notes": ["Sites are numbered by element in the order of the structure's list, and are given only where an element's atoms differ by 0.05 e or more.", "A Bader charge is not an oxidation state: in a salt it's usually smaller, and in an alloy it also counts how the atoms share the space.", "Our own script averages the atoms' charges, and gives any maximum of the density on a bond between two like atoms of a non-metal or metalloid to those atoms.", "Electrons between the atoms, as in an electride, count as an atom's unless the density has a maximum there."], "structure": {"cell": {"a": 9.754, "b": 4.282, "c": 7.975, "beta": 117.27}, "sites": [["Sc", "2a", 0, 0, 0], ["Sc", "4i", 0.3232, 0, 0.3509], ["Cu", "4i", 0.411, 0, 0.7417], ["Zn", "4i", 0.0352, 0, 0.3701], ["Zn", "4i", 0.2831, 0, 0.9475]], "relaxed_in": "r²SCAN", "starting_structure": "a calculated one from the Alexandria database"}, "values": {"mean_charges_e": {"Sc": 1.54, "Cu": -0.93, "Zn": -0.69}, "charges_of_unlike_sites_e": {"Zn1": -0.73, "Zn2": -0.66}, "mean_basin_volumes_Å3": {"Sc": 11.6, "Cu": 18.9, "Zn": 18.9}}, "ground_state": {"method": "r²SCAN", "program": "our DFT code", "energy_above_hull_meV_per_atom": 17, "magnetic_order": "none"}, "run_times": {"this_property": ["Our DFT code, r²SCAN single point with Bader charges (9 atoms, 675 k-points): 16 s on 16 vCPUs (AMD EPYC)."]}}